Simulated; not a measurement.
{"formula": "Zn2SiO4", "space_group": "R-3", "property": "relaxed structure and ground state", "method": {"name": "SCAN", "program": "VASP 6.6.1", "in_general": "The crystal is relaxed with density functional theory in VASP, a plane-wave PAW code, using SCAN, a meta-GGA functional, with spin. DFT starts from a learned potential's guess (PET-MAD or PET-OMat) where that lies near the starting structure, and from the starting structure too where the guess goes far. A few collinear magnetic orders are tried wherever a moment survives, and the relaxation keeps the starting symmetry unless such an order lowers it. All this is at 0 K, for perfectly ordered crystals, without zero-point energy, spin–orbit coupling, a Hubbard U or long-range dispersion forces. VASP gives the energies, forces and stresses, and our own optimiser moves the atoms and the cell, with the stress corrected for the finite cutoff."}, "values": {"volume_Å3_per_atom": 12.35, "density_g_per_cm3": 4.28, "formation_energy_eV_per_atom": -2.256, "band_gap_eV": 3.42, "least_direct_gap_eV": 3.42, "magnetic_order": "none"}, "structure": {"cell": {"a": 13.921, "c": 9.27}, "sites": [["Zn", "18f", 0.0175, 0.2097, 0.0843], ["Zn", "18f", 0.022, 0.2141, 0.418], ["Si", "18f", 0.0157, 0.2116, 0.7503], ["O", "18f", 0.0034, 0.322, 0.7486], ["O", "18f", 0.0775, 0.2062, 0.8964], ["O", "18f", 0.082, 0.2081, 0.6065], ["O", "18f", 0.105, 0.2153, 0.2499]], "relaxed_in": "SCAN", "starting_structure": "a measured one from the Crystallography Open Database", "before_relaxation": {"space_group": "R-3", "cell": {"a": 13.948, "c": 9.315}, "sites": [["Zn", "18f", 0.0174, 0.2091, 0.0846], ["Zn", "18f", 0.0231, 0.215, 0.4186], ["Si", "18f", 0.0161, 0.2116, 0.7506], ["O", "18f", 0.0042, 0.322, 0.751], ["O", "18f", 0.0773, 0.2056, 0.8964], ["O", "18f", 0.0836, 0.2092, 0.6074], ["O", "18f", 0.106, 0.2164, 0.2505]]}}, "measured": ["Measured at an unlisted temperature: a = 13.948 Å and c = 9.315 Å (Klaska et al., Acta Crystallographica B, 1978; COD 9007627). The relaxed volume is 0.9% smaller. In the measured cell, the relaxed fractional coordinates put every atom within 0.03 Å of its measured place."], "notes_on_the_results": {"notes": ["Relaxed Zn₂SiO₄: space group R-3, 42 atoms in the primitive cell, 12.35 Å³ per atom, 4.28 g/cm³", "Neighbours: Zn1 and Zn2 have 4 O at 1.94 to 1.97 Å [ZnO₄ tetrahedron, angles 103 to 117°]. Si has 4 O (2 at 1.63 and 2 at 1.64 Å) [SiO₄ tetrahedron]. O1, O2, O3 and O4 have 1 Si at 1.63 to 1.64 Å and 2 Zn at 1.94 to 1.97 Å. The shortest Zn–Si distance is 3.08 Å and Zn–Zn 3.09 Å.", "Formation energy: −2.256 eV per atom, from hcp Zn (space group P6_3/mmc), Si (space group Fd-3m) and O₂ molecules.", "Magnetism: no moments survive from a start with parallel spins.", "Band gap (SCAN): 3.42 eV, direct, at Γ."]}, "run_times": {"this_calculation": ["The learned potential PET-MAD, first guess at the structure, which DFT may not use (42 atoms): 16 s on 4 vCPUs (AMD EPYC).", "VASP, SCAN single point, 2 runs (42 atoms): 7.6 min (3×3×3 k-mesh, spin-polarised, light settings) and 15 min (54 k-points) on 16 vCPUs.", "The learned potential PET-OMat, finite-difference Hessian to precondition DFT's relaxation (42 atoms): 13 s on 4 vCPUs (AMD EPYC).", "VASP, SCAN relaxation (42 atoms, 3×3×3 k-mesh, 5 steps): 47 min on 16 vCPUs (AMD EPYC).", "VASP, SCAN single point with band energies (42 atoms, 3×3×3 k-mesh, bands at 50 k-points): 45 min on 16 vCPUs (AMD EPYC).", "Together these used 30 vCPU-hours."]}}